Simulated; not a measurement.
{"formula": "PtCu4Au5", "space_group": "P4/mmm", "property": "Bader charges", "method": {"name": "r²SCAN, with Bader's analysis of the density", "program": "our DFT code", "known_error": "In our tests on over 100 crystals, our DFT code's and VASP's mean charges of an element differed by 0.01 e in the median, and by about 0.3 e at most, in perchlorates, where our DFT code's match a calculation with all the electrons."}, "notes": ["Sites are numbered by element in the order of the structure's list, and are given only where an element's atoms differ by 0.05 e or more.", "A Bader charge is not an oxidation state: in a salt it's usually smaller, and in an alloy it also counts how the atoms share the space.", "Our own script averages the atoms' charges, and gives any maximum of the density on a bond between two like atoms of a non-metal or metalloid to those atoms.", "Electrons between the atoms, as in an electride, count as an atom's unless the density has a maximum there.", "The values leave out spin–orbit coupling."], "structure": {"cell": {"a": 2.876, "c": 17.977}, "sites": [["Pt", "1a", 0, 0, 0], ["Cu", "2g", 0, 0, 0.2069], ["Cu", "2g", 0, 0, 0.4022], ["Au", "1d", 0.5, 0.5, 0.5], ["Au", "2h", 0.5, 0.5, 0.1111], ["Au", "2h", 0.5, 0.5, 0.3047]], "relaxed_in": "r²SCAN", "starting_structure": "a calculated one from the Alexandria database"}, "values": {"mean_charges_e": {"Pt": -0.1, "Cu": 0.37, "Au": -0.28}, "charges_of_unlike_sites_e": {"Au1": -0.36, "Au2": -0.15, "Au3": -0.36}, "mean_basin_volumes_Å3": {"Pt": 16.8, "Cu": 10.9, "Au": 17.7}}, "ground_state": {"method": "r²SCAN", "program": "our DFT code", "energy_above_hull_meV_per_atom": 43, "magnetic_order": "none"}, "run_times": {"this_property": ["Our DFT code, r²SCAN single point with Bader charges (10 atoms, 576 k-points): 47 s on 4 vCPUs (Intel Xeon)."]}}